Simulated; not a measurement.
{"formula": "Ba3CuZn3", "space_group": "C2/m", "property": "orbital make-up of the electronic states", "method": {"name": "r²SCAN, with Löwdin's projections of the states", "program": "our DFT code", "known_error": "In our tests on 61 crystals, our DFT code and VASP agreed within 0.05 eV on a centre and 1 point on a share nine times in ten, but another choice of orbitals often changes a share by 10 to 60% of itself, and typically moves a centre by 0.1 eV, or by 0.3 for an early metal's d and 0.7 for a metal's p."}, "notes": ["Our DFT code projects the states on free atoms' orbitals, made orthogonal by Löwdin's method, and our own script averages over energy, so counts and shares are approximate.", "A shell's centre is the mean energy of the middle 80% of its filled states, over all its element's atoms, and its marks are the means around their 10% and 90% points. Its count includes its share of the bonds, so a formally empty shell has one too.", "In our tests against measurement (in arXiv:1505.05245 and arXiv:2007.11150), r²SCAN put the d states of Zn and Cd 1.6 to 3.2 eV too high.", "Energies are from the Fermi level, and states are counted down to −12 eV, or −17 for Ba 5p and Zn 3d. A shell may have gaps between its marks, so its centre is a mean and needn't be a level. Weight in a distant band can pull a mark far out, and the centre too.", "Densities of states are of both spins, and are converged to about 5%, except beside narrow peaks and in dips. Those at the Fermi level are averaged over about 0.1 eV, so beside a steep edge they take in its tail.", "The rest of the states lies in shells that aren't named, such as most elements' outer s, or in no orbital, as between the atoms. Most metals' empty p shells aren't projected on, so their neighbours' counts and shares take in part of that weight.", "The empty d shell of Ba is projected on for the shares, and not for the counts.", "The d shell of Ba is wide enough to take in part of the neighbours' states, so its weight at the Fermi level can be too high.", "These states are calculated without spin–orbit coupling, which would split Ba 5p."], "structure": {"cell": {"a": 12.165, "b": 4.549, "c": 16.658, "beta": 110.89}, "sites": [["Ba", "4i", 0.024, 0, 0.3973], ["Ba", "4i", 0.1007, 0, 0.9173], ["Ba", "4i", 0.2517, 0, 0.2407], ["Cu", "4i", 0.2686, 0, 0.603], ["Zn", "4i", 0.3086, 0, 0.4587], ["Zn", "4i", 0.4039, 0, 0.9205], ["Zn", "4i", 0.44, 0, 0.7517]], "relaxed_in": "r²SCAN", "starting_structure": "a calculated one from the Alexandria database"}, "values": {"filled_shells": {"Ba 5p": {"electrons_per_atom": 6.0, "centre_eV": -14.27, "lower_mark_eV": -14.6, "upper_mark_eV": -14.0}, "Cu 3d": {"electrons_per_atom": 9.9, "centre_eV": -2.93, "lower_mark_eV": -3.4, "upper_mark_eV": -2.6}, "Zn 3d": {"electrons_per_atom": 10.0, "centre_eV": -7.36, "lower_mark_eV": -7.5, "upper_mark_eV": -7.2}}, "states_at_the_fermi_level_per_eV_per_atom": 0.68, "mean_states_per_eV_per_atom_in_ranges_from_the_fermi_level": {"−1.5 to 0 eV": 0.54, "−0.3 to 0 eV": 0.69, "0 to 0.3 eV": 0.83, "0 to 1.5 eV": 0.96}, "shares_at_the_fermi_level_percent": {"Ba 5d": 61, "Cu 3d": 1, "the rest": 38}, "states_at_the_fermi_level_per_eV_per_atom_of_its_element": {"Ba 5d": 0.96, "Cu 3d": 0.066, "Zn 3d": 0.005}}, "ground_state": {"method": "r²SCAN", "program": "our DFT code", "energy_above_hull_meV_per_atom": 47, "magnetic_order": "none"}, "notes_on_the_results": {"notes": ["Within 1.5 eV of the Fermi level the density of states, per eV and atom and averaged over about 0.1 eV, is highest (1.33) at +1.00 eV. It stays above half of that from −0.28 to +1.48 eV. Within 1.5 eV of the Fermi level it is lowest (0.26) at the lower end of that range."]}, "run_times": {"this_property": ["Our DFT code, r²SCAN single point with density of states, 2 runs (14 atoms, 9×9×9 k-mesh, 16×16×16 k-mesh for the density of states): 6.0 to 6.1 min each on 16 vCPUs (AMD EPYC).", "Of these, the runs added for the analysis of the shells (methods run: r²SCAN) used 98 vCPU-minutes.", "Of these, the runs added for the analysis of the Fermi level (methods run: r²SCAN) used 95 vCPU-minutes.", "A calculation may also rest on runs that weren't added for it."]}}